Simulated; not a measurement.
{"formula": "CsCeBeSe4", "space_group": "P2_1/m", "property": "relaxed structure and formation energy", "method": {"name": "r²SCAN+rVV10", "program": "dft", "known_error": "On compounds with a large volume per atom in our tests, it missed measured formation enthalpies by 0.06 eV per atom and volumes by 1.7% on average. Its competing phases and elements may have used any of our builds. Put on one zero, their energies agreed within 0.13 meV per atom in nine of ten, but about one magnetic run in fifty ended in another state."}, "notes": ["A learned potential took the relaxation's first steps, and DFT finished it. No distortion of lower symmetry was looked for, except any that an order of spins or orbitals brings, so the crystal may be unstable against one.", "The hull is built from a list of measured and predicted phases of these elements, in the same method. Most of those were relaxed by a learned potential and then loosely by DFT, which in a few left the potential's cell as it was.", "The states at the Fermi level are averaged over about 0.1 eV.", "A label such as Se1 counts that element's sites, in the structure's order.", "The formation energy is relative to bcc Cs, fcc Ce, hcp Be and trigonal Se.", "Our list of phases has no other structure of this formula, so none was compared.", "r²SCAN leaves the 4f electron of trivalent Ce at the Fermi level, which can make an insulator a metal. A partly filled 4f shell has several states in r²SCAN, and a calculation can end in one that is up to 0.1 eV per atom above the lowest.", "r²SCAN+rVV10 can give a metal moments that are too large, or that the real one lacks, and can choose the wrong order."], "caution": "Some of these results are doubtful; see the notes after them.", "structure": {"cell": {"a": 7.051, "b": 5.773, "c": 9.931, "beta": 104.58}, "sites": [["Cs", "2e", 0.2368, 0.25, 0.0389], ["Ce", "2e", 0.2633, 0.25, 0.5536], ["Be", "2e", 0.7376, 0.25, 0.6611], ["Se", "2e", 0.5505, 0.25, 0.8041], ["Se", "2e", 0.5973, 0.25, 0.4347], ["Se", "4f", 0.0058, 0.0038, 0.3019]], "relaxed_in": "r²SCAN+rVV10", "before_relaxation": {"source": "a calculated one from the Alexandria database", "space_group": "P2_1/m", "cell": {"a": 7.162, "b": 5.77, "c": 10.168, "beta": 103.52}, "sites": [["Cs", "2e", 0.2441, 0.25, 0.0378], ["Ce", "2e", 0.2638, 0.25, 0.5522], ["Be", "2e", 0.7339, 0.25, 0.658], ["Se", "2e", 0.5445, 0.25, 0.7973], ["Se", "2e", 0.6003, 0.25, 0.4373], ["Se", "4f", 0.0113, 0.0025, 0.3052]]}}, "values": {"formation_energy_eV_per_atom": -1.398, "energy_above_hull_meV_per_atom": 57, "cohesive_energy_eV_per_atom": 4.23, "band_gap_eV": 0.0, "states_at_fermi_level_per_eV_per_atom": 0.29, "unenhanced_sommerfeld_coefficient_mJ_per_K2_per_mol_of_atoms": 0.69, "density_g_per_cm3": 5.08, "volume_Å3_per_atom": 27.94, "magnetic_order": "ferromagnetic", "kind_of_order_is_decided_in_this_method": false, "net_moment_μB_per_formula_unit": 0.17, "dimensions_of_bonding": 3, "is_polar": false, "nearest_neighbours_Å": {"Be–Se": 2.17, "Ce–Se": 2.78, "Cs–Se": 3.44}, "neighbours": {"Cs": "8 Se at 3.44 to 4.11 Å and 2 Be at 4.12 Å [1 more Se at 4.81 Å]", "Ce": "8 Se at 2.78 to 3.05 Å", "Be": "4 Se (1 at 2.17, 1 at 2.22 and 2 at 2.28 Å) [BeSe₄, with angles of 80, 107, 118 and 119°]", "Se1": "1 Be at 2.17 Å, 1 Ce at 2.78 Å and 3 Cs (2 at 3.44 and 1 at 3.60 Å)", "Se2": "1 Be at 2.22 Å, 3 Ce (1 at 2.89 and 2 at 3.04 Å) and 1 Cs at 4.11 Å", "Se3": "1 Be at 2.28 Å, 1 Se at 2.84 Å, 2 Ce at 3.03 and 3.05 Å and 2 Cs at 3.69 Å"}, "shortest_distances_of_other_pairs_Å": {"Ce–Be": 3.24}, "lowest_mixture_of_other_formulas": [{"formula": "CsCe2Se6", "space_group": "Immm", "share_of_atoms": 0.367, "formation_energy_eV_per_atom": -1.599, "structure_is_by_analogy": true}, {"formula": "BeSe", "space_group": "F-43m", "share_of_atoms": 0.286, "formation_energy_eV_per_atom": -0.943, "structure_is_from": "the Materials Project"}, {"formula": "CsCeSe2", "space_group": "R-3m", "share_of_atoms": 0.245, "formation_energy_eV_per_atom": -2.023, "structure_is_by_analogy": true}, {"formula": "Cs2Se3", "space_group": "Cmc2_1", "share_of_atoms": 0.102, "formation_energy_eV_per_atom": -1.013, "structure_is_from": "the Materials Project"}], "energy_above_that_mixture_meV_per_atom": 57}, "notes_on_the_results": {"notes": ["Through its 8 Se, Ce shares edges with 4 Ce and 4 Be, and corners with 2 Ce. Through its 4 Se, Be shares edges with 4 Ce. That count leaves out Cs.", "The magnetic order is undecided, since the lowest states are too close to rank with confidence.", "Its electrons could fill whole bands, but these overlap the next by at least 1.26 eV."]}, "run_times": {"relaxation_and_ground_state": ["The learned potential PET-MAD, first guess at the structure, which DFT may not use (14 atoms): 9 s on 4 vCPUs (AMD EPYC).", "r²SCAN+rVV10 single point (14 atoms, 24 k-points, spin-polarised): 26 s on 4 vCPUs (AMD EPYC).", "r²SCAN+rVV10 single point, 17 runs: from 6 s (14 atoms, 80 k-points, light settings) to 45 s (14 atoms, 240 k-points, spin-polarised) on 16 vCPUs, summing to 6.1 min.", "r²SCAN+rVV10 relaxation, 7 runs (spin-polarised): from 22 s (14 atoms, 96 k-points, 2 steps) to 2.1 min (14 atoms, 96 k-points, 6 steps) on 16 vCPUs, summing to 7.4 min.", "r²SCAN+rVV10 single point (14 atoms, 80 k-points, spin-polarised, light settings): 4.9 min on 16 vCPUs (Intel Xeon).", "r²SCAN+rVV10 single point with band energies (14 atoms, 240 k-points, bands at 182 k-points, spin-polarised): 61 s on 16 vCPUs (Intel Xeon).", "Together these used 5.2 vCPU-hours."]}}